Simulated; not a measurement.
{"formula": "CsEuTaS4", "space_group": "P2_1/m", "property": "relaxed structure and formation energy", "method": {"name": "r²SCAN+rVV10", "program": "dft"}, "notes": ["A learned potential took the relaxation's first steps, and DFT finished it. No distortion of lower symmetry was looked for, except any that an order of spins or orbitals brings, so the crystal may be unstable against one.", "The values with spin–orbit coupling rest on a further run, with no atom moved and the spins started along c. All the others leave it out.", "The hull is built from a list of measured and predicted phases of these elements, in the same method. Most of those were relaxed by a learned potential and then loosely by DFT, which in a few left the potential's cell as it was.", "In our tests the cohesive energies of 22 transition metals missed by 0.4 eV per atom on average, and a compound carries its elements' errors in proportion.", "A label such as S1 counts that element's sites, in the structure's order.", "Our list of phases has no other structure of this formula, so none was compared.", "r²SCAN can make the volume of a compound of divalent Eu 5% too small.", "With spin–orbit coupling a gap in r²SCAN+rVV10 is usually too narrow, so it needn't be nearer the real one than the gap without.", "r²SCAN+rVV10 can choose the wrong magnetic order, or give one to a crystal that really has none."], "caution": "Some of these results are doubtful; see the notes after them.", "values": {"formation_energy_eV_per_atom": -1.69, "energy_above_hull_meV_per_atom": 21, "cohesive_energy_eV_per_atom": 5.09, "band_gap_eV": 0.65, "gap_is_direct": true, "least_direct_gap_eV": 0.65, "density_g_per_cm3": 4.69, "volume_Å3_per_atom": 30.05, "magnetic_order": "ferromagnetic", "kind_of_order_is_decided_in_this_method": false, "net_moment_μB_per_formula_unit": 7.0, "formation_energy_with_spin_orbit_eV_per_atom": -1.688, "band_gap_with_spin_orbit_eV": 0.46, "dimensions_of_bonding": 3, "is_polar": false, "nearest_neighbours_Å": {"Ta–S": 2.26, "Eu–S": 2.95, "Cs–S": 3.45}, "neighbours": {"Cs": "8 S at 3.45 to 3.71 Å", "Eu": "8 S (6 at 2.95 to 3.05 and 2 at 3.66 Å) and 2 Ta at 3.55 and 3.62 Å [1 more S at 4.17 Å]", "Ta": "4 S (1 at 2.26, 1 at 2.27 and 2 at 2.28 Å) and 2 Eu at 3.55 and 3.62 Å [TaS₄ tetrahedron, angles 103 to 113°]", "S1": "1 Ta at 2.27 Å, 1 Eu at 2.98 Å and 3 Cs (1 at 3.57 and 2 at 3.63 Å)", "S2": "1 Ta at 2.26 Å, 3 Eu (1 at 2.95 and 2 at 3.66 Å) and 1 Cs at 3.45 Å", "S3": "1 Ta at 2.28 Å, 2 Eu at 2.97 and 3.05 Å and 2 Cs at 3.70 and 3.71 Å"}, "lowest_mixture_of_other_formulas": [{"formula": "Eu2TaS5", "space_group": "Pnma", "share_of_atoms": 0.457, "formation_energy_eV_per_atom": -1.835, "structure_is_by_analogy": true}, {"formula": "Cs3TaS4", "space_group": "Pnma", "share_of_atoms": 0.343, "formation_energy_eV_per_atom": -1.55, "structure_is_from": "the Materials Project"}, {"formula": "CsTa3S6", "space_group": "P-62m", "share_of_atoms": 0.143, "formation_energy_eV_per_atom": -1.39, "structure_is_from": "our own calculations"}, {"formula": "EuS", "space_group": "Fm-3m", "share_of_atoms": 0.057, "formation_energy_eV_per_atom": -2.493, "structure_is_from": "the Materials Project"}], "energy_above_that_mixture_meV_per_atom": 21}, "structure": {"cell": {"a": 6.81, "b": 6.882, "c": 9.465, "beta": 108.49}, "sites": [["Cs", "2e", 0.2244, 0.25, 0.4364], ["Eu", "2e", 0.2724, 0.25, 0.9536], ["Ta", "2e", 0.7117, 0.25, 0.8276], ["S", "2e", 0.9115, 0.25, 0.6754], ["S", "2e", 0.9161, 0.25, 0.0679], ["S", "4f", 0.5081, 0.008, 0.2112]], "relaxed_in": "r²SCAN+rVV10", "before_relaxation": {"source": "a guess, made by putting other elements into another crystal's structure, and relaxing or resizing it with learned potentials", "space_group": "P2_1/m", "cell": {"a": 7.001, "b": 7.043, "c": 9.578, "beta": 107.12}, "sites": [["Cs", "2e", 0.2349, 0.25, 0.4383], ["Eu", "2e", 0.2745, 0.25, 0.9504], ["Ta", "2e", 0.7267, 0.25, 0.8359], ["S", "2e", 0.921, 0.25, 0.6824], ["S", "2e", 0.9247, 0.25, 0.069], ["S", "4f", 0.4867, 0.0023, 0.2008]]}}, "notes_on_the_results": {"notes": ["The lowest orders that were compared lie within 1 meV per magnetic atom of each other, so in this method the crystal would order only below about 10 K, if at all, unless other pairs of spins couple more strongly.", "Through its 8 S, Eu shares edges with 4 Eu and 4 Ta, and corners with 2 Eu. Through its 4 S, Ta shares edges with 4 Eu. That count leaves out Cs.", "The formation energy is relative to bcc Cs, distorted bcc Eu (antiferromagnetic in r²SCAN+rVV10), bcc Ta and orthorhombic S₈.", "The magnetic order is undecided, since the lowest states are too close to rank with confidence.", "The band gap is direct, at Γ. Both edges of the gap belong to the majority spin. r²SCAN puts europium's filled 4f states too high, so the real gap may be much wider than r²SCAN's."], "on_the_method": {"known_error": "On compounds with a large volume per atom in our tests, it missed measured formation enthalpies by 0.06 eV per atom and volumes by 1.7% on average. Its competing phases and elements may have used any of our builds. Put on one zero, their energies agreed within 0.13 meV per atom in nine of ten, but about one magnetic run in fifty ended in another state."}}, "run_times": {"relaxation_and_ground_state": ["The learned potential PET-OMat, first guess at the structure, which DFT may not use (14 atoms): 8 s on 4 vCPUs (AMD EPYC).", "r²SCAN+rVV10 single point (14 atoms, 24 k-points, spin-polarised): 11 s on 4 vCPUs (AMD EPYC).", "r²SCAN+rVV10 single point, 18 runs (spin-polarised): from 7 s (14 atoms, 60 k-points, light settings) to 41 s (28 atoms, 30 k-points, light settings) on 16 vCPUs, summing to 6.5 min.", "r²SCAN+rVV10 relaxation (14 atoms, 48 k-points, spin-polarised, 6 steps): 14 s on 16 vCPUs (AMD EPYC).", "r²SCAN+rVV10 single point with band energies, 3 runs (14 atoms, spin-polarised): from 26 s (30 k-points, bands at 15 k-points) to 55 s (120 k-points, bands at 121 k-points) on 16 vCPUs (Intel Xeon), summing to 2.0 min.", "r²SCAN+rVV10+SOC single point with band energies, 2 runs (14 atoms, 30 k-points): 23 s (bands at 15 k-points) and 24 s (with a search for the band edges over many further k-points) on 16 vCPUs (AMD EPYC).", "Together these used 2.6 vCPU-hours."]}}